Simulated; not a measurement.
{"formula": "Cu2WS4", "space_group": "I-42m", "property": "point defect", "of": {"defect": "S vacancy"}, "method": {"name": "r²SCAN+rVV10 supercell at one k-point, searched from several starting structures in PBEsol, corrected for its size, and set against HSE06's band edges", "program": "VASP 6.6.1, with our DFT code for the band edges and the permittivity, and pydefect 0.10.1 for the correction", "known_error": "Seven anion vacancies' levels were 0.6 eV from measured ones on average; formation energies were 0.5 eV off for Schottky and Frenkel pairs, nearly all in halides, and a like calculation of neutral oxygen vacancies was 0.8 eV off."}, "notes": ["Charges from +2 to −2 were calculated, in a supercell of 56 atoms whose images lie 10.8 Å apart. There, at one mean-value k-point, away from Γ, VASP relaxed ten defect structures with PBEsol, and then, with r²SCAN+rVV10, the best at each charge that the defect held. A relaxation stops, often at its first step in the second functional, once it is predicted to gain under 4 meV more in the first or 8 meV in the second, and that gain is counted. One that runs out of steps may have up to 50 meV left. The size correction (after Kumagai and Oba) uses a static permittivity of 5.0 to 7.5 by axis.", "The remaining notes are on the crystal's structure and ground state.", "r²SCAN+rVV10 puts Cu's and Ag's filled d levels too high, so such a compound's gap is typically 0.6 to 1.1 eV too narrow, and can close."], "caution": "Some of these results are doubtful; see the notes after them.", "structure": {"cell": {"a": 5.393, "c": 10.119}, "sites": [["Cu", "4c", 0, 0.5, 0], ["W", "2a", 0, 0, 0], ["S", "8i", 0.239, 0.239, 0.1274]], "relaxed_in": "r²SCAN+rVV10", "starting_structure": "a measured one from the Crystallography Open Database"}, "values": {"host_band_gap_eV": 2.33, "stable_charges": [1, 0, -1], "transition_levels": [{"charges": "+1/0", "above_valence_band_eV": 0.4, "below_conduction_band_eV": 1.93}, {"charges": "0/-1", "above_valence_band_eV": 2.29, "below_conduction_band_eV": 0.04}], "formation_energy_with_fermi_level_at_valence_band_top_eV": {"+1": 2.61, "0": 3.01, "-1": 5.29, "-2": 8.53}, "formation_energy_with_fermi_level_in_mid_gap_eV": 3.01, "growth_for_these_energies": {"favours_the_defect": "most", "chemical_potentials_from_elements_at_0_K_eV": {"S": -0.41}, "in_equilibrium_with": ["the phases into which the crystal would decompose, in its place", "solid CuS from our own calculations", "solid Cu₃S₂ (structure by analogy)"]}, "opposite_growth": {"chemical_potentials_from_elements_at_0_K_eV": {"S": -0.06}, "in_equilibrium_with": ["the phases into which the crystal would decompose, in its place", "solid CuS from our own calculations", "solid CuS₂ from the Materials Project"], "adds_to_formation_energy_eV": 0.35}, "unpaired_electrons": {"+1": 1, "0": 0, "-1": 1}, "capture_of_a_carrier": {"charge_before": 1, "captures": "electron", "zero_phonon_line_eV": 1.93, "relaxation_energy_eV": 0.3, "mean_phonon_energy_meV": 13, "huang_rhys_factor": 23.7, "classical_barrier_to_nonradiative_capture_eV": 2.21, "emission_peak_if_radiative_eV": 1.63, "emission_width_at_300_K_eV": 0.3}}, "ground_state": {"method": "r²SCAN+rVV10", "program": "our DFT code", "energy_above_hull_meV_per_atom": 39, "magnetic_order": "none"}, "repeats": [{"of": "the study of a defect", "report": ["With r²SCAN+rVV10, our DFT code recomputed the charge states that are stable or nearly so, on VASP's structures, with its own PAW files and elemental energies. The conditions of growth, the permittivity and HSE06's shift of the band edges weren't recomputed. Our DFT code's orbitals weren't examined, so VASP's runs decide which states count, and which of them move with a band edge. VASP's values are in brackets. Counting from the valence-band top, it has (+1/0) at 0.41 eV (0.40 eV); (0/−1) at 2.29 eV (2.29 eV). The defect's formation energy in mid-gap is 3.01 eV (3.01 eV), and its emission peaks at 1.62 eV (1.63 eV). The band is 0.30 eV wide (0.30 eV) at 300 K, but that keeps the phonons' energy from VASP's forces. The light is that of the transition that was picked from VASP's levels, and its relaxation is 0.31 eV (0.30 eV)."], "run_times": {"this_calculation": ["Our DFT code, r²SCAN+rVV10 single point, 5 runs (1 k-point): from 18 s (55 atoms) to 36 s (55 atoms, spin-polarised, charged cell) on 4 vCPUs (AMD EPYC), summing to 2.1 min.", "pydefect, finite-size charge corrections, 3 runs: 2 s each on 4 vCPUs (AMD EPYC), summing to 6 s.", "Our DFT code, r²SCAN+rVV10 single point with band energies, 2 runs (7 atoms, 147 k-points): 7 s (bands at 4 k-points) and 9 s (bands at 26 k-points) on 4 vCPUs (AMD EPYC).", "Together these used 10 vCPU-minutes."]}}], "notes_on_the_results": {"notes": ["Aligned by the mean electrostatic potential, HSE06's valence-band top lies 0.50 eV below r²SCAN+rVV10's, and its conduction-band bottom 0.23 eV above r²SCAN+rVV10's, whose gap is 1.60 eV with the supercell's settings. These values leave out spin–orbit coupling, which narrows the ground state's gap by 0.02 eV. Unless it is said below, a deep level stays put while those edges move, so its depth changes by that edge's shift.", "At a charge of +1, with one unpaired electron and 83% of the atoms' spin on one W, its nearest W (at first 2.23 Å away) moves about 0.05 Å outwards, and its 2 nearest Cu (at first 2.30 Å away) move about 0.35 Å outwards. At a charge of 0, its nearest W (at first 2.23 Å away) moves about 0.25 Å outwards, and its 2 nearest Cu (at first 2.30 Å away) move about 0.05 Å inwards. At a charge of −1, with one unpaired electron and 35% of the atoms' spin on one W, its nearest W (at first 2.23 Å away) moves about 0.2 Å outwards, and its 2 nearest Cu (at first 2.30 Å away) move about 0.1 Å inwards.", "These energies put the crystal 39 meV per atom above its competing phases of other formulas, so it is taken as level with them, which narrows the chemical potentials' range or fixes them.", "At a charge of +1 the defect can capture an electron from the conduction-band bottom, which frees 1.93 eV. The atoms then move, by 6.4 amu^½ Å in mass-weighted distance, and give 0.30 eV to phonons, so the emission peaks at 1.63 eV. By the forces that set off that motion, the phonons' mean energy is 13 meV, and so the Huang–Rhys factor is 24. That makes the band 0.15 eV wide at half its height in the cold, and 0.30 eV at 300 K. The two states' parabolas cross 2.2 eV up, which is the classical barrier to capture without light. Any error in HSE06's gap passes into these energies. Stiff modes rule the phonons' mean energy, so the Huang–Rhys factor is a lower bound. In our tests in GaN, this method's emission peaks were 0.15 to 0.9 eV too low.", "With the Fermi level at the valence-band top, the formation energy is 3.98 eV at a charge of +2. By these runs that charge is never stable, and in a larger cell the defect may not keep it.", "At a charge of −2, where it isn't stable, the last carriers may be the band's own, which only so small a cell holds near the defect. The level (+1/0) lies inside r²SCAN's own valence band, and would leave the gap if it moved with that edge to HSE06's. The level (0/−1) lies inside r²SCAN's own conduction band, and would leave the gap if it moved with that edge to HSE06's. The level (0/−1) lies so near the conduction-band bottom that the charge −1 may not be stable."]}, "run_times": {"this_property": ["Our DFT code, r²SCAN single point, 2 runs (7 atoms): 7 s (75 k-points) and 10 s (245 k-points) on 4 vCPUs (AMD EPYC).", "Our DFT code, r²SCAN single point with band energies, 3 runs (7 atoms, 75 k-points): from 9 s (bands at 12 k-points) to 14 s (bands at 63 k-points) on 4 vCPUs (AMD EPYC), summing to 34 s.", "Our DFT code, HSE06 single point with band energies (7 atoms, 75 k-points, bands at 5 k-points): 45 s on 16 vCPUs (AMD EPYC).", "Our DFT code, r²SCAN single point with band energies (7 atoms, 147 k-points, bands at 4 k-points): 9 s on 4 vCPUs (AMD EPYC).", "Our DFT code, r²SCAN DFPT Γ-point phonons, permittivity and Born charges with their ground state (7 atoms, 5×5×5 k-mesh, further k-points of its own for the field's response): 22 s on 16 vCPUs (AMD EPYC).", "pydefect, finite-size charge corrections, 13 runs: 2 to 3 s each on 4 vCPUs (AMD EPYC), summing to 33 s.", "Its runs, timed or not, include those on the perfect crystal, and any on an element, but not those behind its hull of competing phases."]}}